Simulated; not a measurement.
{"formula": "Pa6UN12", "space_group": "R-3", "property": "Bader charges", "method": {"name": "r²SCAN, with Bader's analysis of the density", "program": "our DFT code", "known_error": "In our tests on over 100 crystals, our DFT code's and VASP's mean charges of an element differed by 0.01 e in the median, and by about 0.3 e at most, in perchlorates, where our DFT code's match a calculation with all the electrons."}, "notes": ["Sites are numbered by element in the order of the structure's list, and are given only where an element's atoms differ by 0.05 e or more.", "A Bader charge is not an oxidation state: in a salt it's usually smaller, and in an alloy it also counts how the atoms share the space.", "Our own script averages the atoms' charges, and gives any maximum of the density on a bond between two like atoms of a non-metal or metalloid to those atoms.", "The values leave out spin–orbit coupling.", "The remaining notes are on the crystal's structure and ground state.", "Few compounds of Pa have been made, so a missing competing phase is likelier than usual.", "In our tests against measurement, r²SCAN bound U₂N₃ too strongly, by 0.12 to 0.15 eV per atom, though it had UN's formation energy right.", "The gap in r²SCAN is typically 20 to 30% too narrow, by our tests.", "With spin–orbit coupling a gap in r²SCAN is usually too narrow, so it needn't be nearer the real one than the gap without."], "structure": {"cell": {"a": 10.073, "c": 9.422}, "sites": [["Pa", "18f", 0.0473, 0.2557, 0.6554], ["U", "3a", 0, 0, 0], ["N", "18f", 0.033, 0.2248, 0.4002], ["N", "18f", 0.0396, 0.2087, 0.8952]], "relaxed_in": "r²SCAN", "starting_structure": "a calculated one from the Alexandria database"}, "values": {"mean_charges_e": {"Pa": 2.62, "U": 2.56, "N": -1.53}, "charges_of_unlike_sites_e": {"N1": -1.55, "N2": -1.5}, "mean_basin_volumes_Å3": {"Pa": 16.4, "U": 15.4, "N": 13.5}}, "ground_state": {"method": "r²SCAN", "program": "our DFT code", "energy_above_hull_meV_per_atom": 0, "magnetic_order": "none"}, "run_times": {"this_property": ["Our DFT code, r²SCAN single point with Bader charges (19 atoms, 160 k-points): 24 s on 16 vCPUs (Intel Xeon)."]}}